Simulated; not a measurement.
{"material": "amorphous B₀.₇In₀.₃O₁.₅ on GaN", "family": "amorphous insulators on GaN and silicon carbide", "design": {"channel": "GaN", "host": "B", "guest": "In", "share": 0.3, "nitrogen": 0}, "what": "one periodic stack of amorphous B₀.₇In₀.₃O₁.₅ and GaN(0001), with two interfaces", "formula": "Ga120In16B38H18N120O90", "method": "Quenched from the melt with the learned potential PET-MAD, and partly relaxed in r²SCAN with the channel's inner planes held. The barriers use this stack's line-up, HSE06 edges for the channel, and dielectric-dependent PBE0 edges for the vibrating glass. The channel is two mirrored halves, whose backs are capped with hydrogen and face each other across a gap.", "check_against_measurements": {"summary": "Barriers for holes were compared with 18 photoemission values from three groups, mostly of simple oxides on GaN. A change of insulator within one group's values was 0.63 eV off, against 1.03 eV for predicting no change, but among the metal oxides alone it was hardly better than predicting no change. Barriers for electrons failed the same check (1.6 eV off, no better than no change), and oxynitrides, the interface's own dipole and the other properties are unchecked.", "properties": {"barrier for holes": {"bar": "missed, with an error in a change of 0.63 eV, where 0.5 was allowed and predicting no change gives 1.03", "least_change_taken_as_resolved": "0.65 eV"}}, "failed": {"barrier for electrons": "an error in a change of 1.63 eV, against a bar of 0.50 and 1.60 for predicting no change"}}, "known_limit": "Against 12 measured cases on GaN and SiC, ten of this method's conduction edges were within about 0.8 eV, as often high as low. MgO's was about 3 eV too low, and that of an oxide of Al and Ti 1.5 eV too high. So a change in the barrier for electrons between insulators was no better than predicting none.", "caveats": ["By our own rule, a cell is partly crystallised if its cations' strongest Bragg peak is over half a perfect crystal's. Glassy ones have 0.15 to 0.4 of it, and some lie between.", "The hybrid's gaps of these glasses can miss those of real films by about 2 eV either way. Silica's is 9.9 eV against a measured 8.9 (Afanas'ev and Stesmans, 2000), and MgO's barriers on GaN are 2.3 eV for holes and 0.1 for electrons, against a measured 1.2 and 2.8 (Supardan and colleagues, 2019)."], "quench_ps": 13.8, "partly_crystallised": false, "strongest_bragg_peak_of_the_cations": 0.193, "barriers_ev": {"electrons": 1.673, "holes": 1.519}, "r2scan_gap_at_one_k_point_ev": 2.071, "largest_force_left_ev_angstrom": 0.382, "structure_from_learned_potential": {"lattice_angstrom": [[9.567, 5.524, 0.0], [-9.567, 5.524, 0.0], [0.0, 0.0, 47.69]], "sites_fractional": [["Ga", 0.0033, 0.5048, 0.5884], ["Ga", 0.1665, 0.8313, 0.587], ["Ga", 0.0041, 0.9987, 0.5863], ["Ga", 0.1647, 0.3302, 0.5905], ["Ga", 0.3309, 0.6625, 0.5874], ["Ga", 0.3343, 0.1583, 0.5889], ["Ga", 0.4951, 0.4913, 0.5875], ["Ga", 0.6624, 0.8249, 0.5874], ["Ga", 0.4944, 0.9971, 0.5865], ["Ga", 0.669, 0.3365, 0.5879], ["Ga", 0.8367, 0.6703, 0.587], ["Ga", 0.8297, 0.1659, 0.5876], ["N", 0.1697, 0.666, 0.5739], ["N", 0.329, 0.9946, 0.5726], ["N", 0.1697, 0.1678, 0.5759], ["N", 0.3277, 0.494, 0.5743], ["N", 0.5004, 0.8298, 0.5751], ["N", 0.4977, 0.3283, 0.5749], ["N", 0.6636, 0.6612, 0.5747], ["N", 0.83, 0.9953, 0.5759], ["N", 0.6645, 0.1662, 0.5749], ["N", 0.8378, 0.5041, 0.5747], ["N", 0.0025, 0.8344, 0.5729], ["N", 0.9984, 0.3335, 0.5759], ["Ga", 0.1672, 0.6668, 0.5334], ["Ga", 0.3321, 0.9994, 0.533], ["Ga", 0.1682, 0.1679, 0.5344], ["Ga", 0.332, 0.4987, 0.5339], ["Ga", 0.4997, 0.8326, 0.5337], ["Ga", 0.4993, 0.3323, 0.534], ["Ga", 0.6662, 0.6657, 0.5337], ["Ga", 0.8327, 0.9992, 0.534], ["Ga", 0.6664, 0.167, 0.5339], ["Ga", 0.8344, 0.5007, 0.5338], ["Ga", 0.0008, 0.8335, 0.533], ["Ga", 0.0008, 0.3341, 0.5345], ["N", 0.0, 0.5, 0.5205], ["N", 0.1667, 0.8333, 0.5205], ["N", 0.0, 0.0, 0.5205], ["N", 0.1667, 0.3333, 0.5205], ["N", 0.3333, 0.6667, 0.5205], ["N", 0.3333, 0.1667, 0.5205], ["N", 0.5, 0.5, 0.5205], ["N", 0.6667, 0.8333, 0.5205], ["N", 0.5, 0.0, 0.5205], ["N", 0.6667, 0.3333, 0.5205], ["N", 0.8333, 0.6667, 0.5205], ["N", 0.8333, 0.1667, 0.5205], ["Ga", 0.0, 0.5, 0.4794], ["Ga", 0.1667, 0.8333, 0.4794], ["Ga", 0.0, 0.0, 0.4794], ["Ga", 0.1667, 0.3333, 0.4794], ["Ga", 0.3333, 0.6667, 0.4794], ["Ga", 0.3333, 0.1667, 0.4794], ["Ga", 0.5, 0.5, 0.4794], ["Ga", 0.6667, 0.8333, 0.4794], ["Ga", 0.5, 0.0, 0.4794], ["Ga", 0.6667, 0.3333, 0.4794], ["Ga", 0.8333, 0.6667, 0.4794], ["Ga", 0.8333, 0.1667, 0.4794], ["N", 0.1667, 0.6667, 0.466], ["N", 0.3333, 1.0, 0.466], ["N", 0.1667, 0.1667, 0.466], ["N", 0.3333, 0.5, 0.466], ["N", 0.5, 0.8333, 0.466], ["N", 0.5, 0.3333, 0.466], ["N", 0.6667, 0.6667, 0.466], ["N", 0.8333, 1.0, 0.466], ["N", 0.6667, 0.1667, 0.466], ["N", 0.8333, 0.5, 0.466], ["N", 0.0, 0.8333, 0.466], ["N", 1.0, 0.3333, 0.466], ["Ga", 0.1667, 0.6667, 0.425], ["Ga", 0.3333, 1.0, 0.425], ["Ga", 0.1667, 0.1667, 0.425], ["Ga", 0.3333, 0.5, 0.425], ["Ga", 0.5, 0.8333, 0.425], ["Ga", 0.5, 0.3333, 0.425], ["Ga", 0.6667, 0.6667, 0.425], ["Ga", 0.8333, 1.0, 0.425], ["Ga", 0.6667, 0.1667, 0.425], ["Ga", 0.8333, 0.5, 0.425], ["Ga", 0.0, 0.8333, 0.425], ["Ga", 1.0, 0.3333, 0.425], ["N", 0.0, 0.5, 0.4115], ["N", 0.1667, 0.8333, 0.4115], ["N", 0.0, 0.0, 0.4115], ["N", 0.1667, 0.3333, 0.4115], ["N", 0.3333, 0.6667, 0.4115], ["N", 0.3333, 0.1667, 0.4115], ["N", 0.5, 0.5, 0.4115], ["N", 0.6667, 0.8333, 0.4115], ["N", 0.5, 0.0, 0.4115], ["N", 0.6667, 0.3333, 0.4115], ["N", 0.8333, 0.6667, 0.4115], ["N", 0.8333, 0.1667, 0.4115], ["Ga", 0.0, 0.5, 0.3705], ["Ga", 0.1667, 0.8333, 0.3705], ["Ga", 0.0, 0.0, 0.3705], ["Ga", 0.1667, 0.3333, 0.3705], ["Ga", 0.3333, 0.6667, 0.3705], ["Ga", 0.3333, 0.1667, 0.3705], ["Ga", 0.5, 0.5, 0.3705], ["Ga", 0.6667, 0.8333, 0.3705], ["Ga", 0.5, 0.0, 0.3705], ["Ga", 0.6667, 0.3333, 0.3705], ["Ga", 0.8333, 0.6667, 0.3705], ["Ga", 0.8333, 0.1667, 0.3705], ["N", 0.1667, 0.6667, 0.3571], ["N", 0.3333, 1.0, 0.3571], ["N", 0.1667, 0.1667, 0.3571], ["N", 0.3333, 0.5, 0.3571], ["N", 0.5, 0.8333, 0.3571], ["N", 0.5, 0.3333, 0.3571], ["N", 0.6667, 0.6667, 0.3571], ["N", 0.8333, 1.0, 0.3571], ["N", 0.6667, 0.1667, 0.3571], ["N", 0.8333, 0.5, 0.3571], ["N", 0.0, 0.8333, 0.3571], ["N", 1.0, 0.3333, 0.3571], ["H", 0.3333, 1.0, 0.3357], ["H", 0.1667, 0.1667, 0.3357], ["H", 0.3333, 0.5, 0.3357], ["H", 0.5, 0.8333, 0.3357], ["H", 0.6667, 0.6667, 0.3357], ["H", 0.6667, 0.1667, 0.3357], ["H", 0.8333, 0.5, 0.3357], ["H", 0.0, 0.8333, 0.3357], ["H", 1.0, 0.3333, 0.3357], ["Ga", 0.9972, 0.4993, 0.9984], ["Ga", 0.1625, 0.83, 0.998], ["Ga", 0.9913, 0.9981, 0.0018], ["Ga", 0.1606, 0.3273, 0.0001], ["Ga", 0.3275, 0.6639, 0.0007], ["Ga", 0.3271, 0.1634, 0.0015], ["Ga", 0.4962, 0.4978, 0.9987], ["Ga", 0.6624, 0.8284, 0.9998], ["Ga", 0.4985, 0.9972, 0.0014], ["Ga", 0.6569, 0.3235, 0.9995], ["Ga", 0.8337, 0.6566, 0.999], ["Ga", 0.8237, 0.1662, 0.0036], ["N", 0.1606, 0.6657, 0.0134], ["N", 0.3275, 0.9946, 0.0128], ["N", 0.1576, 0.1612, 0.0146], ["N", 0.3273, 0.4958, 0.0126], ["N", 0.4956, 0.8271, 0.0135], ["N", 0.495, 0.3313, 0.0133], ["N", 0.6682, 0.663, 0.0121], ["N", 0.8275, 0.9982, 0.0137], ["N", 0.6586, 0.1632, 0.0162], ["N", 0.8252, 0.4873, 0.0133], ["N", 0.9967, 0.8345, 0.0122], ["N", 0.9968, 0.331, 0.0137], ["Ga", 0.1654, 0.6665, 0.0541], ["Ga", 0.3323, 0.9987, 0.0541], ["Ga", 0.1656, 0.1664, 0.0551], ["Ga", 0.3328, 0.4994, 0.054], ["Ga", 0.4995, 0.8326, 0.0544], ["Ga", 0.5003, 0.3336, 0.0541], ["Ga", 0.6672, 0.6658, 0.0537], ["Ga", 0.8326, 0.9996, 0.0549], ["Ga", 0.6654, 0.1669, 0.0557], ["Ga", 0.8323, 0.4976, 0.054], ["Ga", 0.0001, 0.8333, 0.054], ["Ga", 0.0004, 0.334, 0.0544], ["N", 0.0, 0.5, 0.0679], ["N", 0.1667, 0.8333, 0.0679], ["N", 0.0, 0.0, 0.0679], ["N", 0.1667, 0.3333, 0.0679], ["N", 0.3333, 0.6667, 0.0679], ["N", 0.3333, 0.1667, 0.0679], ["N", 0.5, 0.5, 0.0679], ["N", 0.6667, 0.8333, 0.0679], ["N", 0.5, 0.0, 0.0679], ["N", 0.6667, 0.3333, 0.0679], ["N", 0.8333, 0.6667, 0.0679], ["N", 0.8333, 0.1667, 0.0679], ["Ga", 0.0, 0.5, 0.1089], ["Ga", 0.1667, 0.8333, 0.1089], ["Ga", 0.0, 0.0, 0.1089], ["Ga", 0.1667, 0.3333, 0.1089], ["Ga", 0.3333, 0.6667, 0.1089], ["Ga", 0.3333, 0.1667, 0.1089], ["Ga", 0.5, 0.5, 0.1089], ["Ga", 0.6667, 0.8333, 0.1089], ["Ga", 0.5, 0.0, 0.1089], ["Ga", 0.6667, 0.3333, 0.1089], ["Ga", 0.8333, 0.6667, 0.1089], ["Ga", 0.8333, 0.1667, 0.1089], ["N", 0.1667, 0.6667, 0.1223], ["N", 0.3333, 1.0, 0.1223], ["N", 0.1667, 0.1667, 0.1223], ["N", 0.3333, 0.5, 0.1223], ["N", 0.5, 0.8333, 0.1223], ["N", 0.5, 0.3333, 0.1223], ["N", 0.6667, 0.6667, 0.1223], ["N", 0.8333, 1.0, 0.1223], ["N", 0.6667, 0.1667, 0.1223], ["N", 0.8333, 0.5, 0.1223], ["N", 0.0, 0.8333, 0.1223], ["N", 1.0, 0.3333, 0.1223], ["Ga", 0.1667, 0.6667, 0.1634], ["Ga", 0.3333, 1.0, 0.1634], ["Ga", 0.1667, 0.1667, 0.1634], ["Ga", 0.3333, 0.5, 0.1634], ["Ga", 0.5, 0.8333, 0.1634], ["Ga", 0.5, 0.3333, 0.1634], ["Ga", 0.6667, 0.6667, 0.1634], ["Ga", 0.8333, 1.0, 0.1634], ["Ga", 0.6667, 0.1667, 0.1634], ["Ga", 0.8333, 0.5, 0.1634], ["Ga", 0.0, 0.8333, 0.1634], ["Ga", 1.0, 0.3333, 0.1634], ["N", 0.0, 0.5, 0.1768], ["N", 0.1667, 0.8333, 0.1768], ["N", 0.0, 0.0, 0.1768], ["N", 0.1667, 0.3333, 0.1768], ["N", 0.3333, 0.6667, 0.1768], ["N", 0.3333, 0.1667, 0.1768], ["N", 0.5, 0.5, 0.1768], ["N", 0.6667, 0.8333, 0.1768], ["N", 0.5, 0.0, 0.1768], ["N", 0.6667, 0.3333, 0.1768], ["N", 0.8333, 0.6667, 0.1768], ["N", 0.8333, 0.1667, 0.1768], ["Ga", 0.0, 0.5, 0.2178], ["Ga", 0.1667, 0.8333, 0.2178], ["Ga", 0.0, 0.0, 0.2178], ["Ga", 0.1667, 0.3333, 0.2178], ["Ga", 0.3333, 0.6667, 0.2178], ["Ga", 0.3333, 0.1667, 0.2178], ["Ga", 0.5, 0.5, 0.2178], ["Ga", 0.6667, 0.8333, 0.2178], ["Ga", 0.5, 0.0, 0.2178], ["Ga", 0.6667, 0.3333, 0.2178], ["Ga", 0.8333, 0.6667, 0.2178], ["Ga", 0.8333, 0.1667, 0.2178], ["N", 0.1667, 0.6667, 0.2313], ["N", 0.3333, 1.0, 0.2313], ["N", 0.1667, 0.1667, 0.2313], ["N", 0.3333, 0.5, 0.2313], ["N", 0.5, 0.8333, 0.2313], ["N", 0.5, 0.3333, 0.2313], ["N", 0.6667, 0.6667, 0.2313], ["N", 0.8333, 1.0, 0.2313], ["N", 0.6667, 0.1667, 0.2313], ["N", 0.8333, 0.5, 0.2313], ["N", 0.0, 0.8333, 0.2313], ["N", 1.0, 0.3333, 0.2313], ["H", 0.3333, 1.0, 0.2526], ["H", 0.1667, 0.1667, 0.2526], ["H", 0.3333, 0.5, 0.2526], ["H", 0.5, 0.8333, 0.2526], ["H", 0.6667, 0.6667, 0.2526], ["H", 0.6667, 0.1667, 0.2526], ["H", 0.8333, 0.5, 0.2526], ["H", 0.0, 0.8333, 0.2526], ["H", 1.0, 0.3333, 0.2526], ["O", 0.0505, 0.1188, 0.6918], ["B", 0.8478, 0.9272, 0.7828], ["B", 0.1139, 0.7711, 0.7688], ["B", 0.239, 0.4295, 0.8053], ["O", 0.9817, 0.7661, 0.7719], ["O", 0.143, 0.2702, 0.9612], ["O", 0.7527, 0.0062, 0.9237], ["O", 0.7563, 0.6287, 0.8928], ["B", 0.7427, 0.3077, 0.8101], ["B", 0.0712, 0.6831, 0.6389], ["O", 0.1384, 0.8037, 0.6248], ["O", 0.7946, 0.1815, 0.9658], ["O", 0.59, 0.6248, 0.7716], ["O", 0.8528, 0.7292, 0.6233], ["In", 0.3142, 0.8306, 0.9254], ["B", 0.976, 0.0767, 0.7158], ["O", 0.8204, 0.2713, 0.7532], ["O", 0.4673, 0.5057, 0.6252], ["O", 0.642, 0.2833, 0.9614], ["O", 0.4122, 0.8187, 0.8074], ["O", 0.6162, 0.6599, 0.6754], ["O", 0.668, 0.8482, 0.9621], ["O", 0.8307, 0.0412, 0.7863], ["O", 0.7664, 0.0678, 0.6699], ["In", 0.006, 0.4562, 0.766], ["O", 0.3566, 0.529, 0.7884], ["B", 0.4752, 0.2002, 0.856], ["O", 0.2577, 0.4041, 0.8314], ["O", 0.9527, 0.332, 0.8978], ["B", 0.5646, 0.5051, 0.9404], ["O", 0.0584, 0.82, 0.8539], ["O", 0.2354, 0.2097, 0.9219], ["B", 0.7076, 0.7108, 0.8808], ["O", 0.1296, 0.6641, 0.7783], ["In", 0.481, 0.0193, 0.8114], ["O", 0.882, 0.3851, 0.8052], ["B", 0.9789, 0.6876, 0.8433], ["O", 0.5112, 0.466, 0.8093], ["O", 0.3982, 0.1033, 0.8366], ["O", 0.6554, 0.1481, 0.9245], ["O", 0.2962, 0.673, 0.9624], ["In", 0.2173, 0.061, 0.7422], ["O", 0.3373, 0.083, 0.7068], ["O", 0.2918, 0.1623, 0.9647], ["O", 0.5131, 0.42, 0.9176], ["O", 0.6628, 0.1974, 0.6529], ["B", 0.4642, 0.623, 0.6293], ["B", 0.5121, 0.1915, 0.7575], ["O", 0.1464, 0.9773, 0.892], ["O", 0.5992, 0.7531, 0.6306], ["O", 0.5313, 0.0278, 0.9643], ["B", 0.647, 0.1581, 0.9554], ["O", 0.6899, 0.389, 0.6241], ["O", 0.6519, 0.3588, 0.8052], ["O", 0.9402, 0.7352, 0.7054], ["O", 0.1747, 0.5971, 0.9216], ["B", 0.8941, 0.8549, 0.6345], ["In", 0.9589, 0.9379, 0.9069], ["B", 0.4878, 0.5402, 0.7892], ["O", 0.3972, 0.2006, 0.7626], ["O", 0.037, 0.0653, 0.7402], ["O", 0.4568, 0.9759, 0.6233], ["O", 0.0444, 0.5536, 0.6269], ["B", 0.9765, 0.242, 0.8815], ["B", 0.7675, 0.347, 0.737], ["O", 0.9955, 0.9867, 0.6256], ["In", 0.9212, 0.2192, 0.8147], ["B", 0.0183, 0.7414, 0.9503], ["B", 0.7472, 0.1437, 0.6495], ["B", 0.9363, 0.7806, 0.7989], ["B", 0.2771, 0.9968, 0.6843], ["O", 0.8028, 0.3439, 0.7064], ["O", 0.3471, 0.637, 0.627], ["O", 0.0622, 0.4643, 0.9626], ["B", 0.6306, 0.7373, 0.6994], ["O", 0.5215, 0.3454, 0.8472], ["O", 0.7086, 0.5949, 0.9431], ["O", 0.136, 0.3149, 0.6293], ["O", 0.2483, 0.5772, 0.7403], ["O", 0.6441, 0.6875, 0.7252], ["O", 0.3737, 0.0063, 0.6652], ["B", 0.8, 0.6094, 0.9196], ["O", 0.5084, 0.9033, 0.9107], ["O", 0.5647, 0.8242, 0.7548], ["O", 0.109, 0.3667, 0.7921], ["O", 0.5108, 0.1811, 0.8813], ["O", 0.9668, 0.3405, 0.6731], ["O", 0.9159, 0.8923, 0.8025], ["B", 0.2274, 0.2163, 0.9501], ["B", 0.6767, 0.7563, 0.6546], ["B", 0.5647, 0.3882, 0.8196], ["O", 0.3414, 0.1167, 0.6257], ["O", 0.9582, 0.5673, 0.8542], ["O", 0.8273, 0.4917, 0.9172], ["B", 0.9343, 0.3756, 0.6982], ["O", 0.834, 0.4881, 0.7484], ["O", 0.2487, 0.369, 0.8861], ["In", 0.9863, 0.1439, 0.654], ["O", 0.0317, 0.6713, 0.6665], ["In", 0.6983, 0.0516, 0.7524], ["O", 0.1603, 0.8346, 0.9559], ["O", 0.6254, 0.052, 0.7109], ["B", 0.1765, 0.573, 0.9493], ["O", 0.6111, 0.2813, 0.7373], ["O", 0.9502, 0.6461, 0.9709], ["O", 0.5348, 0.089, 0.7689], ["O", 0.4759, 0.4977, 0.9612], ["O", 0.2186, 0.8837, 0.7568], ["O", 0.0412, 0.4499, 0.7179], ["O", 0.8354, 0.0463, 0.7177], ["O", 0.9491, 0.7415, 0.9265], ["O", 0.8145, 0.8599, 0.6562], ["In", 0.6218, 0.3177, 0.9127], ["In", 0.3539, 0.7226, 0.7705], ["B", 0.7123, 0.0066, 0.6978], ["O", 0.7878, 0.8524, 0.8826], ["B", 0.1852, 0.2583, 0.9018], ["O", 0.1383, 0.9082, 0.6828], ["B", 0.1898, 0.5362, 0.7148], ["O", 0.5774, 0.3373, 0.6692], ["O", 0.9507, 0.2034, 0.8554], ["O", 0.9166, 0.9826, 0.9507], ["B", 0.775, 0.9404, 0.9468], ["In", 0.8152, 0.6574, 0.7389], ["O", 0.9144, 0.683, 0.8179], ["O", 0.0327, 0.1761, 0.9004], ["In", 0.5599, 0.1849, 0.6958], ["O", 0.2547, 0.5678, 0.6899], ["B", 0.6436, 0.3172, 0.6481], ["B", 0.3865, 0.0315, 0.6363], ["In", 0.4182, 0.4663, 0.8607], ["B", 0.6288, 0.0102, 0.9188], ["In", 0.0106, 0.554, 0.8938], ["B", 0.0351, 0.7699, 0.6854], ["O", 0.6958, 0.1724, 0.8188], ["O", 0.7865, 0.8359, 0.7604], ["O", 0.5859, 0.6535, 0.8658], ["O", 0.1842, 0.7832, 0.8899], ["B", 0.1345, 0.8649, 0.8786], ["O", 0.828, 0.1568, 0.6263], ["In", 0.9607, 0.2555, 0.9387], ["B", 0.6356, 0.7487, 0.7539], ["In", 0.1579, 0.4848, 0.6531], ["O", 0.6328, 0.857, 0.6948]]}, "structure_after_r2scan": {"lattice_angstrom": [[9.567, 5.524, 0.0], [-9.567, 5.524, 0.0], [0.0, 0.0, 47.69]], "sites_fractional": [["Ga", 0.0068, 0.509, 0.5897], ["Ga", 0.1683, 0.8339, 0.5865], ["Ga", 0.0068, 0.001, 0.5868], ["Ga", 0.1674, 0.3338, 0.5911], ["Ga", 0.334, 0.665, 0.5877], ["Ga", 0.3391, 0.1617, 0.5898], ["Ga", 0.4977, 0.4945, 0.5879], ["Ga", 0.666, 0.8291, 0.5873], ["Ga", 0.4982, 0.0004, 0.5868], ["Ga", 0.6719, 0.3385, 0.588], ["Ga", 0.8387, 0.673, 0.5875], ["Ga", 0.8324, 0.1698, 0.5886], ["N", 0.1724, 0.6681, 0.5741], ["N", 0.3322, 0.9977, 0.5729], ["N", 0.1731, 0.1706, 0.5765], ["N", 0.3305, 0.4965, 0.5746], ["N", 0.5026, 0.8323, 0.5753], ["N", 0.5012, 0.3319, 0.5752], ["N", 0.6659, 0.6644, 0.5748], ["N", 0.8334, 0.9997, 0.5763], ["N", 0.668, 0.1688, 0.5748], ["N", 0.8413, 0.5075, 0.575], ["N", 0.0039, 0.8368, 0.5728], ["N", 0.0011, 0.3372, 0.5765], ["Ga", 0.1673, 0.6667, 0.5336], ["Ga", 0.3326, 0.9999, 0.5332], ["Ga", 0.1688, 0.1684, 0.5348], ["Ga", 0.3322, 0.4989, 0.5341], ["Ga", 0.4999, 0.833, 0.5338], ["Ga", 0.4997, 0.3327, 0.5342], ["Ga", 0.6665, 0.6659, 0.5338], ["Ga", 0.8332, 0.0, 0.5342], ["Ga", 0.667, 0.1673, 0.5339], ["Ga", 0.8352, 0.5014, 0.5341], ["Ga", 0.0007, 0.8337, 0.533], ["Ga", 0.001, 0.3348, 0.5349], ["N", 0.0, 0.5, 0.5205], ["N", 0.1667, 0.8333, 0.5205], ["N", 0.0, 0.0, 0.5205], ["N", 0.1667, 0.3333, 0.5205], ["N", 0.3333, 0.6667, 0.5205], ["N", 0.3333, 0.1667, 0.5205], ["N", 0.5, 0.5, 0.5205], ["N", 0.6667, 0.8333, 0.5205], ["N", 0.5, 0.0, 0.5205], ["N", 0.6667, 0.3333, 0.5205], ["N", 0.8333, 0.6667, 0.5205], ["N", 0.8333, 0.1667, 0.5205], ["Ga", 0.0, 0.5, 0.4794], ["Ga", 0.1667, 0.8333, 0.4794], ["Ga", 0.0, 0.0, 0.4794], ["Ga", 0.1667, 0.3333, 0.4794], ["Ga", 0.3333, 0.6667, 0.4794], ["Ga", 0.3333, 0.1667, 0.4794], ["Ga", 0.5, 0.5, 0.4794], ["Ga", 0.6667, 0.8333, 0.4794], ["Ga", 0.5, 0.0, 0.4794], ["Ga", 0.6667, 0.3333, 0.4794], ["Ga", 0.8333, 0.6667, 0.4794], ["Ga", 0.8333, 0.1667, 0.4794], ["N", 0.1667, 0.6667, 0.466], ["N", 0.3333, 1.0, 0.466], ["N", 0.1667, 0.1667, 0.466], ["N", 0.3333, 0.5, 0.466], ["N", 0.5, 0.8333, 0.466], ["N", 0.5, 0.3333, 0.466], ["N", 0.6667, 0.6667, 0.466], ["N", 0.8333, 1.0, 0.466], ["N", 0.6667, 0.1667, 0.466], ["N", 0.8333, 0.5, 0.466], ["N", 0.0, 0.8333, 0.466], ["N", 1.0, 0.3333, 0.466], ["Ga", 0.1667, 0.6667, 0.425], ["Ga", 0.3333, 1.0, 0.425], ["Ga", 0.1667, 0.1667, 0.425], ["Ga", 0.3333, 0.5, 0.425], ["Ga", 0.5, 0.8333, 0.425], ["Ga", 0.5, 0.3333, 0.425], ["Ga", 0.6667, 0.6667, 0.425], ["Ga", 0.8333, 1.0, 0.425], ["Ga", 0.6667, 0.1667, 0.425], ["Ga", 0.8333, 0.5, 0.425], ["Ga", 0.0, 0.8333, 0.425], ["Ga", 1.0, 0.3333, 0.425], ["N", 0.0, 0.5, 0.4115], ["N", 0.1667, 0.8333, 0.4115], ["N", 0.0, 0.0, 0.4115], ["N", 0.1667, 0.3333, 0.4115], ["N", 0.3333, 0.6667, 0.4115], ["N", 0.3333, 0.1667, 0.4115], ["N", 0.5, 0.5, 0.4115], ["N", 0.6667, 0.8333, 0.4115], ["N", 0.5, 0.0, 0.4115], ["N", 0.6667, 0.3333, 0.4115], ["N", 0.8333, 0.6667, 0.4115], ["N", 0.8333, 0.1667, 0.4115], ["Ga", 0.0, 0.5, 0.3705], ["Ga", 0.1667, 0.8333, 0.3705], ["Ga", 0.0, 0.0, 0.3705], ["Ga", 0.1667, 0.3333, 0.3705], ["Ga", 0.3333, 0.6667, 0.3705], ["Ga", 0.3333, 0.1667, 0.3705], ["Ga", 0.5, 0.5, 0.3705], ["Ga", 0.6667, 0.8333, 0.3705], ["Ga", 0.5, 0.0, 0.3705], ["Ga", 0.6667, 0.3333, 0.3705], ["Ga", 0.8333, 0.6667, 0.3705], ["Ga", 0.8333, 0.1667, 0.3705], ["N", 0.1667, 0.6667, 0.3571], ["N", 0.3333, 1.0, 0.3571], ["N", 0.1667, 0.1667, 0.3571], ["N", 0.3333, 0.5, 0.3571], ["N", 0.5, 0.8333, 0.3571], ["N", 0.5, 0.3333, 0.3571], ["N", 0.6667, 0.6667, 0.3571], ["N", 0.8333, 1.0, 0.3571], ["N", 0.6667, 0.1667, 0.3571], ["N", 0.8333, 0.5, 0.3571], ["N", 0.0, 0.8333, 0.3571], ["N", 1.0, 0.3333, 0.3571], ["H", 0.3333, 1.0, 0.3357], ["H", 0.1667, 0.1667, 0.3357], ["H", 0.3333, 0.5, 0.3357], ["H", 0.5, 0.8333, 0.3357], ["H", 0.6667, 0.6667, 0.3357], ["H", 0.6667, 0.1667, 0.3357], ["H", 0.8333, 0.5, 0.3357], ["H", 0.0, 0.8333, 0.3357], ["H", 1.0, 0.3333, 0.3357], ["Ga", 0.002, 0.5037, 0.9978], ["Ga", 0.1653, 0.8335, 0.9991], ["Ga", 0.9916, 0.0007, 0.9996], ["Ga", 0.1655, 0.329, 0.0007], ["Ga", 0.3312, 0.6653, 0.001], ["Ga", 0.3285, 0.1652, 0.0016], ["Ga", 0.5029, 0.5018, 0.9978], ["Ga", 0.6686, 0.8326, 0.0007], ["Ga", 0.5, 0.9985, 0.0012], ["Ga", 0.6592, 0.3249, 0.9986], ["Ga", 0.8402, 0.6607, 0.9993], ["Ga", 0.8267, 0.1672, 0.0045], ["N", 0.165, 0.6674, 0.0136], ["N", 0.3317, 0.9982, 0.013], ["N", 0.1595, 0.1616, 0.0146], ["N", 0.3338, 0.4983, 0.0124], ["N", 0.4992, 0.8299, 0.0133], ["N", 0.4991, 0.3341, 0.0127], ["N", 0.6726, 0.6652, 0.0121], ["N", 0.8295, 0.001, 0.0152], ["N", 0.6592, 0.165, 0.0156], ["N", 0.8274, 0.4875, 0.0129], ["N", 0.9994, 0.8372, 0.0127], ["N", 0.0009, 0.3345, 0.0133], ["Ga", 0.1657, 0.6666, 0.0543], ["Ga", 0.3328, 0.9994, 0.0542], ["Ga", 0.165, 0.1655, 0.0548], ["Ga", 0.3338, 0.4996, 0.0539], ["Ga", 0.5002, 0.8331, 0.0544], ["Ga", 0.501, 0.3342, 0.0538], ["Ga", 0.6678, 0.666, 0.0536], ["Ga", 0.8334, 0.9998, 0.0553], ["Ga", 0.6652, 0.1672, 0.0555], ["Ga", 0.8324, 0.4975, 0.0538], ["Ga", 0.0001, 0.8344, 0.0538], ["Ga", 0.001, 0.3346, 0.0543], ["N", 0.0, 0.5, 0.0679], ["N", 0.1667, 0.8333, 0.0679], ["N", 0.0, 0.0, 0.0679], ["N", 0.1667, 0.3333, 0.0679], ["N", 0.3333, 0.6667, 0.0679], ["N", 0.3333, 0.1667, 0.0679], ["N", 0.5, 0.5, 0.0679], ["N", 0.6667, 0.8333, 0.0679], ["N", 0.5, 0.0, 0.0679], ["N", 0.6667, 0.3333, 0.0679], ["N", 0.8333, 0.6667, 0.0679], ["N", 0.8333, 0.1667, 0.0679], ["Ga", 0.0, 0.5, 0.1089], ["Ga", 0.1667, 0.8333, 0.1089], ["Ga", 0.0, 0.0, 0.1089], ["Ga", 0.1667, 0.3333, 0.1089], ["Ga", 0.3333, 0.6667, 0.1089], ["Ga", 0.3333, 0.1667, 0.1089], ["Ga", 0.5, 0.5, 0.1089], ["Ga", 0.6667, 0.8333, 0.1089], ["Ga", 0.5, 0.0, 0.1089], ["Ga", 0.6667, 0.3333, 0.1089], ["Ga", 0.8333, 0.6667, 0.1089], ["Ga", 0.8333, 0.1667, 0.1089], ["N", 0.1667, 0.6667, 0.1223], ["N", 0.3333, 1.0, 0.1223], ["N", 0.1667, 0.1667, 0.1223], ["N", 0.3333, 0.5, 0.1223], ["N", 0.5, 0.8333, 0.1223], ["N", 0.5, 0.3333, 0.1223], ["N", 0.6667, 0.6667, 0.1223], ["N", 0.8333, 1.0, 0.1223], ["N", 0.6667, 0.1667, 0.1223], ["N", 0.8333, 0.5, 0.1223], ["N", 0.0, 0.8333, 0.1223], ["N", 1.0, 0.3333, 0.1223], ["Ga", 0.1667, 0.6667, 0.1634], ["Ga", 0.3333, 1.0, 0.1634], ["Ga", 0.1667, 0.1667, 0.1634], ["Ga", 0.3333, 0.5, 0.1634], ["Ga", 0.5, 0.8333, 0.1634], ["Ga", 0.5, 0.3333, 0.1634], ["Ga", 0.6667, 0.6667, 0.1634], ["Ga", 0.8333, 1.0, 0.1634], ["Ga", 0.6667, 0.1667, 0.1634], ["Ga", 0.8333, 0.5, 0.1634], ["Ga", 0.0, 0.8333, 0.1634], ["Ga", 1.0, 0.3333, 0.1634], ["N", 0.0, 0.5, 0.1768], ["N", 0.1667, 0.8333, 0.1768], ["N", 0.0, 0.0, 0.1768], ["N", 0.1667, 0.3333, 0.1768], ["N", 0.3333, 0.6667, 0.1768], ["N", 0.3333, 0.1667, 0.1768], ["N", 0.5, 0.5, 0.1768], ["N", 0.6667, 0.8333, 0.1768], ["N", 0.5, 0.0, 0.1768], ["N", 0.6667, 0.3333, 0.1768], ["N", 0.8333, 0.6667, 0.1768], ["N", 0.8333, 0.1667, 0.1768], ["Ga", 0.0, 0.5, 0.2178], ["Ga", 0.1667, 0.8333, 0.2178], ["Ga", 0.0, 0.0, 0.2178], ["Ga", 0.1667, 0.3333, 0.2178], ["Ga", 0.3333, 0.6667, 0.2178], ["Ga", 0.3333, 0.1667, 0.2178], ["Ga", 0.5, 0.5, 0.2178], ["Ga", 0.6667, 0.8333, 0.2178], ["Ga", 0.5, 0.0, 0.2178], ["Ga", 0.6667, 0.3333, 0.2178], ["Ga", 0.8333, 0.6667, 0.2178], ["Ga", 0.8333, 0.1667, 0.2178], ["N", 0.1667, 0.6667, 0.2313], ["N", 0.3333, 1.0, 0.2313], ["N", 0.1667, 0.1667, 0.2313], ["N", 0.3333, 0.5, 0.2313], ["N", 0.5, 0.8333, 0.2313], ["N", 0.5, 0.3333, 0.2313], ["N", 0.6667, 0.6667, 0.2313], ["N", 0.8333, 1.0, 0.2313], ["N", 0.6667, 0.1667, 0.2313], ["N", 0.8333, 0.5, 0.2313], ["N", 0.0, 0.8333, 0.2313], ["N", 1.0, 0.3333, 0.2313], ["H", 0.3333, 1.0, 0.2526], ["H", 0.1667, 0.1667, 0.2526], ["H", 0.3333, 0.5, 0.2526], ["H", 0.5, 0.8333, 0.2526], ["H", 0.6667, 0.6667, 0.2526], ["H", 0.6667, 0.1667, 0.2526], ["H", 0.8333, 0.5, 0.2526], ["H", 0.0, 0.8333, 0.2526], ["H", 1.0, 0.3333, 0.2526], ["O", 0.0773, 0.121, 0.6907], ["B", 0.8971, 0.9614, 0.7848], ["B", 0.1683, 0.8009, 0.771], ["B", 0.2802, 0.453, 0.8085], ["O", 0.0435, 0.8108, 0.7739], ["O", 0.1616, 0.2857, 0.9618], ["O", 0.8049, 0.0223, 0.9262], ["O", 0.806, 0.7108, 0.8934], ["B", 0.7879, 0.3398, 0.8156], ["B", 0.0913, 0.6995, 0.6397], ["O", 0.1448, 0.8162, 0.6243], ["O", 0.7983, 0.1845, 0.9666], ["O", 0.631, 0.6604, 0.7761], ["O", 0.8554, 0.7328, 0.6237], ["In", 0.3739, 0.8586, 0.9314], ["B", 0.0126, 0.0917, 0.7162], ["O", 0.8629, 0.3063, 0.7576], ["O", 0.4753, 0.5123, 0.6257], ["O", 0.645, 0.2796, 0.959], ["O", 0.4529, 0.846, 0.8102], ["O", 0.6233, 0.6782, 0.6795], ["O", 0.6912, 0.8583, 0.9631], ["O", 0.8766, 0.073, 0.7881], ["O", 0.7973, 0.0893, 0.6722], ["In", 0.0476, 0.4861, 0.7705], ["O", 0.3955, 0.5585, 0.7922], ["B", 0.4995, 0.2267, 0.8583], ["O", 0.2974, 0.4172, 0.8339], ["O", 0.964, 0.3419, 0.8997], ["B", 0.5873, 0.5373, 0.9378], ["O", 0.1079, 0.871, 0.8656], ["O", 0.2839, 0.266, 0.9229], ["B", 0.7288, 0.7573, 0.8772], ["O", 0.1757, 0.6912, 0.7816], ["In", 0.5297, 0.0463, 0.8157], ["O", 0.9278, 0.4165, 0.8105], ["B", 0.0587, 0.7516, 0.8493], ["O", 0.5466, 0.4842, 0.8102], ["O", 0.4405, 0.1387, 0.8367], ["O", 0.6758, 0.1415, 0.9238], ["O", 0.3114, 0.6775, 0.9623], ["In", 0.2592, 0.0739, 0.7417], ["O", 0.3904, 0.1066, 0.7067], ["O", 0.3105, 0.1776, 0.9644], ["O", 0.5427, 0.4666, 0.9125], ["O", 0.6784, 0.2066, 0.6567], ["B", 0.4725, 0.6296, 0.6303], ["B", 0.5516, 0.2182, 0.7613], ["O", 0.1695, 0.0058, 0.9057], ["O", 0.6049, 0.7572, 0.633], ["O", 0.5304, 0.0238, 0.963], ["B", 0.658, 0.1549, 0.9537], ["O", 0.7032, 0.3862, 0.6241], ["O", 0.7015, 0.3954, 0.8121], ["O", 0.9463, 0.7306, 0.7038], ["O", 0.1876, 0.6209, 0.9216], ["B", 0.897, 0.858, 0.6352], ["In", 0.9788, 0.9514, 0.8926], ["B", 0.5268, 0.5695, 0.7926], ["O", 0.4301, 0.2165, 0.7641], ["O", 0.0792, 0.0807, 0.7396], ["O", 0.4747, 0.99, 0.6239], ["O", 0.0582, 0.5671, 0.6281], ["B", 0.0052, 0.2637, 0.8838], ["B", 0.81, 0.3848, 0.7422], ["O", 0.9995, 0.9901, 0.626], ["In", 0.964, 0.2459, 0.8173], ["B", 0.0332, 0.7407, 0.9512], ["B", 0.7646, 0.1553, 0.6517], ["B", 0.0125, 0.8373, 0.8014], ["B", 0.311, 0.9998, 0.6885], ["O", 0.8427, 0.3827, 0.7114], ["O", 0.3552, 0.6437, 0.6272], ["O", 0.0727, 0.4736, 0.9615], ["B", 0.6569, 0.7619, 0.7033], ["O", 0.554, 0.3749, 0.8513], ["O", 0.7306, 0.6241, 0.9412], ["O", 0.1442, 0.3264, 0.63], ["O", 0.3021, 0.6168, 0.7406], ["O", 0.6807, 0.7166, 0.7288], ["O", 0.3607, 0.9876, 0.6639], ["B", 0.8226, 0.6398, 0.918], ["O", 0.5592, 0.8928, 0.9136], ["O", 0.6123, 0.8607, 0.7585], ["O", 0.1501, 0.3927, 0.7949], ["O", 0.5091, 0.1945, 0.8848], ["O", 0.9933, 0.3652, 0.6773], ["O", 0.9742, 0.9365, 0.8042], ["B", 0.2526, 0.2401, 0.9504], ["B", 0.6826, 0.7642, 0.6572], ["B", 0.6021, 0.4166, 0.8235], ["O", 0.3592, 0.1295, 0.6265], ["O", 0.0382, 0.628, 0.8578], ["O", 0.8175, 0.5064, 0.9107], ["B", 0.9722, 0.4086, 0.7025], ["O", 0.8776, 0.5253, 0.7537], ["O", 0.2627, 0.4126, 0.8888], ["In", 0.0044, 0.152, 0.6546], ["O", 0.0763, 0.6995, 0.6682], ["In", 0.7423, 0.0859, 0.7554], ["O", 0.1705, 0.8334, 0.959], ["O", 0.6703, 0.088, 0.7143], ["B", 0.1879, 0.5848, 0.9486], ["O", 0.6537, 0.3172, 0.7424], ["O", 0.9514, 0.643, 0.971], ["O", 0.5818, 0.1226, 0.7734], ["O", 0.4973, 0.5078, 0.9598], ["O", 0.2766, 0.9058, 0.758], ["O", 0.0827, 0.4845, 0.7215], ["O", 0.8771, 0.0743, 0.7197], ["O", 0.9768, 0.7376, 0.9255], ["O", 0.8215, 0.8644, 0.6573], ["In", 0.6201, 0.3273, 0.9156], ["In", 0.3989, 0.7554, 0.7725], ["B", 0.7497, 0.0337, 0.701], ["O", 0.8036, 0.9001, 0.8724], ["B", 0.2145, 0.3002, 0.9045], ["O", 0.1812, 0.9035, 0.6988], ["B", 0.232, 0.5666, 0.7165], ["O", 0.6132, 0.3656, 0.671], ["O", 0.9868, 0.2192, 0.858], ["O", 0.9451, 0.0063, 0.9613], ["B", 0.8107, 0.9541, 0.9515], ["In", 0.8618, 0.6957, 0.7424], ["O", 0.0246, 0.7636, 0.822], ["O", 0.0651, 0.2036, 0.9032], ["In", 0.6125, 0.231, 0.7005], ["O", 0.2861, 0.5853, 0.6905], ["B", 0.6635, 0.3283, 0.6495], ["B", 0.3963, 0.037, 0.637], ["In", 0.4451, 0.4862, 0.8673], ["B", 0.6716, 0.0113, 0.9195], ["In", 0.015, 0.5568, 0.8968], ["B", 0.0662, 0.7784, 0.69], ["O", 0.741, 0.2031, 0.8235], ["O", 0.8322, 0.8639, 0.7635], ["O", 0.6055, 0.6793, 0.8647], ["O", 0.2839, 0.8722, 0.8955], ["B", 0.196, 0.9182, 0.8902], ["O", 0.8376, 0.1673, 0.6274], ["In", 0.9728, 0.256, 0.9406], ["B", 0.6775, 0.7798, 0.7574], ["In", 0.1747, 0.5002, 0.655], ["O", 0.6659, 0.8851, 0.699]]}, "definitions": "The barrier for holes is the channel's valence edge less the insulator's, and that for electrons is the insulator's conduction edge less the channel's. By our own rule, the glass's valence edge passes over one filled level for every 20 anions, which in oxides usually puts it 0.2 to 0.7 eV under the highest, and with nitrogen can put it further. Its conduction edge passes over up to as many empty levels that are spread over fewer than ten atoms.", "run_times": ["r²SCAN and HSE06 on the channel's crystal (4 atoms): 11 s on 16 vCPUs (Intel Xeon).", "melt, quench and vibrations of the glass with PET-MAD, 6 runs (125 atoms): 3,829 to 4,090 s each on 4 vCPUs (AMD EPYC).", "r²SCAN relaxation of the glass in the DFT code, 6 runs (125 atoms): 178 to 746 s each on 16 vCPUs (AMD EPYC).", "levels of the glass in the DFT code, once with HSE06 and twice with dielectric-dependent PBE0, 6 runs (125 atoms): 218 to 425 s each on 16 vCPUs (AMD EPYC, Intel Xeon).", "melt and quench of the insulator on the channel with PET-MAD, 10 runs (312 atoms): 775 to 1,679 s each on 16 vCPUs (AMD EPYC, Intel Xeon).", "r²SCAN relaxation of the stack in the DFT code, 10 runs (402 atoms): 440 to 1,027 s each on 16 vCPUs (AMD EPYC, Intel Xeon)."]}